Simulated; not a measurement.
{"subject": "Si with Zn on 0.781% of the Si sites (3.9×10²⁰ cm⁻³)", "series": ["Dopants on 0.781% of the Si sites of Si (3.9×10²⁰ cm⁻³)", "Zn in Si"], "host": {"name": "Si", "space_group": "Fd-3m", "conventional_vectors_ang": {"a": [5.444, 0.0, 0.0], "b": [0.0, 5.444, 0.0], "c": [0.0, 0.0, 5.444]}, "about": "Its lattice was relaxed beforehand in our DFT code, with r²SCAN.", "conduction_edge_at": "0.83 of the way from Γ to X", "valence_edge_at": "Γ"}, "cell": {"about": "One neutral dopant in a periodic cell with the undoped lattice, so the dopants form an ordered array, all of them substitutional, with no pairs, clusters or compensating defects. It doesn't show whether so much can be dissolved, or how much of it would be active in a real sample. In particular, one neutral dopant can't form a negative DX centre by taking another's electron.", "formula": "Si127Zn", "nearest_dopants_apart_ang": 15.4, "vectors_ang": [[0.0, 10.889, 10.889], [10.889, 0.0, 10.889], [10.889, 10.889, 0.0]]}, "structure": {"method": "r²SCAN in VASP 6.6.1 (our patched build), on a k-mesh of 3×3×3, through Γ, with our own optimiser. PBEsol first relaxed 6 starts with no symmetry in a cell of 64 atoms: the dopant on its site, with its neighbours moved out or in, with a bond broken in either of two ways, and shaken. r²SCAN then relaxed the lowest few there, each with the symmetry that it nearly had, and the best once more with no symmetry and a bond stretched. The lowest, and up to three others that might be lower at this concentration, were then relaxed in this cell. A form with less symmetry is taken only if it's lower by about 0.03 eV. In r²SCAN, a dopant whose valence differs from the replaced atom's began with a moment, and unless one is given lost it, or was lower without it. A hybrid's own relaxation, which wasn't run, might trap a carrier that this leaves free.", "site": "Si site, beside 4 Si", "point_group": "-43m", "keeps_the_site's_symmetry": true, "dopant's_move_ang": 0.0, "bonds_ang": ["Si 2.371", "Si 2.371", "Si 2.371", "Si 2.371"], "the_replaced_atom's_bonds_ang": ["Si 2.357", "Si 2.357", "Si 2.357", "Si 2.357"], "atoms_near_the_dopant_ang": ["Zn 0.000 0.000 0.000", "Si -1.369 1.369 1.369", "Si 1.369 -1.369 1.369", "Si -1.369 -1.369 -1.369", "Si 1.369 1.369 -1.369", "Si 2.720 2.720 -0.011", "Si -2.720 -2.719 -0.011", "Si 2.720 -0.011 2.719", "Si 0.011 -2.719 2.719", "Si -2.720 -0.011 -2.720", "Si 0.011 2.720 -2.720", "Si -0.011 2.720 2.719", "Si -2.720 0.011 2.719", "Si -2.720 2.720 0.011", "Si -0.011 -2.719 -2.720", "Si 2.720 0.011 -2.720", "Si 2.720 -2.719 0.011"]}, "lattice_strain": {"method": "r²SCAN in VASP 6.6.1 (our patched build): the doped cell's stress, less the undoped cell's and corrected for the plane waves' cutoff and the forces left on its atoms, over the host's stiffness. This is the strain that would free the cell, to first order, averaged over the dopant's orientations. It includes the free carriers' own effect. The bands below are at the undoped lattice, and the gap's further change is the undoped host's under this strain, in r²SCAN.", "known_error": "Against measured lattices, for 17 dopants in Si, Ge, diamond, GaAs, GaSb and two oxides, the median error in the strain over the dopants' density was 0.25 Å³, or 9%, with every sign right, which passed our check. In those oxides, Nb's in SrTiO₃ was 1% too large, and Sn's in In₂O₃ 37% too small. It has no layered host.", "mean_linear_strain_percent": 0.017, "linear_strain_over_the_dopants'_density_ang3": 0.45, "gap's_further_change_eV": 0.001}, "bands": {"method": "Each method is a self-consistent run in VASP 6.6.1 (our patched build) on the structure above, with a Gaussian smearing of 0.08 eV and no spin–orbit coupling. Our own script unfolds its orbitals by projecting them on the host's Bloch states. A doped cell's band edge is where most of the weight of the host's edge state has gone, so the dopant's own states may lie in the gap beyond it. Where the dopant splits degenerate states, an edge or valley is the mean of those that fold onto one k-point of the cell. Changes are from the same cell with no dopant, and an edge's own shift is against the mean potential at the cores of the host's atoms beyond the dopant's neighbours. A share on an atom is that of the weight within all the atoms' spheres. Carriers count as free where over half of their orbital (or 35%, if that gives a whole number of them) lies on the host's few states nearest the edge, or nearly all on its nearest dozen, and the edge itself holds some. Two filled orbitals that share one such state evenly count as one. The plane waves reach 430 eV, with the PAW files Si_GW and Zn_GW. Levels are from the doped cell's valence edge, and their ranges are over the k-points that were run. The dopant's own are the states with over a quarter of their weight on it, within the energies that were looked at. For these levels, an edge that isn't well defined is taken as the undoped cell's, aligned by the potential at the cores, or, in a cell with no free carriers or partly filled band, as its lowest empty level, if that is higher.", "known_error": "Which of a dopant's carriers are bound, and its own levels, weren't checked against measurements, and one dopant in a cell can't be a mixture of charge states. Mo on 6.25% of In₂O₃'s In sites has no free electrons here in HSE06, though measured Mo-doped films have 2 to 5×10²⁰ cm⁻³. In our tests on F in ZnO and Al in Si, a cutoff of 620 eV with finer grids moved the meta-GGAs' change of gap, Fermi level and mass by at most 1%. For Al in 54 atoms of Si, a finer k-mesh moved HSE06's by 3%, 1% and under 1%. The array's shape matters. For 147 dopants in two shapes of cell, scaled to one concentration, r²SCAN's change of gap differed by a median of 0.012 eV (28% of it), and for one in ten by over 0.04 eV, or more than its own size.", "r²SCAN, a meta-GGA": {"k_mesh": "3×3×3, through Γ", "spin": "It was started with a moment, and lost it.", "outcome": "The dopant mixes so strongly with the host's valence band that its holes are neither clearly free nor clearly bound, so they are given no number, Fermi level or mass.", "undoped_gap_eV": 0.779, "conduction_edge": {"shift_eV": 0.042, "weight_kept_percent": 99, "on_the_dopant_percent": 0.5}, "valence_edge": {"note": "It isn't well defined, since the dopant spreads its weight over levels that lie well apart.", "split_between": [{"shift_eV": -0.274, "weight_percent": 34}, {"shift_eV": 0.24, "weight_percent": 65}]}, "impurity_bands_in_the_gap": [{"mean_eV": 0.11, "range_eV": [0.01, 0.24], "filled_percent": 38, "on_the_dopant_percent": 11, "on_its_neighbours_percent": 21, "can_hold_electrons": 2}], "energies_looked_at_eV": [-1.1, 2.8], "notes": ["It may also have a state with a moment, as another method does. Their energies weren't compared."]}, "TASK, a meta-GGA made for band gaps": {"k_mesh": "3×3×3, through Γ", "spin": "It was started with a moment, and the array's moments are all parallel. An edge's level is the two spins' mean.", "outcome": "The dopant mixes so strongly with the host's valence band that its holes are neither clearly free nor clearly bound, so they are given no number, Fermi level or mass.", "undoped_gap_eV": 1.024, "conduction_edge": {"shift_eV": 0.046, "weight_kept_percent": 98, "on_the_dopant_percent": 0.4, "minority_spin_over_majority_eV": 0.001}, "valence_edge": {"note": "It isn't well defined, since the dopant spreads its weight over levels that lie well apart.", "split_in_the_minority_spin_between": [{"shift_eV": -0.319, "weight_percent": 32}, {"shift_eV": 0.26, "weight_percent": 67}]}, "impurity_bands_in_the_gap": [{"spin": "majority", "mean_eV": 0.09, "range_eV": [-0.01, 0.24], "filled_percent": 41, "on_the_dopant_percent": 11, "on_its_neighbours_percent": 21, "can_hold_electrons": 1}, {"spin": "minority", "mean_eV": 0.12, "range_eV": [0.02, 0.26], "filled_percent": 30, "on_the_dopant_percent": 12, "on_its_neighbours_percent": 22, "can_hold_electrons": 1}], "energies_looked_at_eV": [-0.9, 3.1]}, "LAK, a meta-GGA made for gaps and bonding": {"k_mesh": "3×3×3, through Γ", "spin": "It was started with a moment, and the array's moments are all parallel. An edge's level is the two spins' mean.", "outcome": "The dopant mixes so strongly with the host's valence band that its holes are neither clearly free nor clearly bound, so they are given no number, Fermi level or mass.", "moment_bohr_magnetons": {"cell": 0.77, "in_the_dopant's_sphere": 0.07, "in_its_neighbours'": 0.13}, "undoped_gap_eV": 1.136, "conduction_edge": {"shift_eV": 0.042, "weight_kept_percent": 99, "on_the_dopant_percent": 0.4, "minority_spin_over_majority_eV": 0.003}, "valence_edge": {"note": "It isn't well defined, since the dopant spreads its weight over levels that lie well apart.", "split_in_the_minority_spin_between": [{"shift_eV": -0.231, "weight_percent": 43}, {"shift_eV": 0.307, "weight_percent": 55}]}, "impurity_bands_in_the_gap": [{"spin": "majority", "mean_eV": 0.09, "range_eV": [0.0, 0.22], "filled_percent": 62, "on_the_dopant_percent": 12, "on_its_neighbours_percent": 22, "can_hold_electrons": 1}, {"spin": "minority", "mean_eV": 0.14, "range_eV": [-0.03, 0.31], "filled_percent": 33, "on_the_dopant_percent": 15, "on_its_neighbours_percent": 26, "can_hold_electrons": 2}], "energies_looked_at_eV": [-1.1, 3.0]}, "no_result": {"HSE06": "It wasn't run in this cell."}}, "run_times": ["PBEsol relaxation of a doped cell in VASP, 6 runs (64 atoms): 184 to 266 s each on 8 vCPUs (AMD EPYC, Intel Xeon).", "r²SCAN relaxation of a doped cell in VASP (64 atoms): 535 s on 16 vCPUs (Intel Xeon).", "r²SCAN relaxation of a doped cell in VASP, 3 runs (64 to 128 atoms): 690 to 1,124 s each on 32 vCPUs (AMD EPYC, Intel Xeon).", "r²SCAN bands of the doped cell in VASP, 2 runs (128 atoms): 2,180 to 3,576 s each on 32 vCPUs (AMD EPYC, Intel Xeon).", "r²SCAN bands of the undoped cell in VASP (128 atoms): 1,233 s on 32 vCPUs (Intel Xeon).", "r²SCAN bands of the undoped cell with carriers in a uniform background in VASP (128 atoms): 1,804 s on 32 vCPUs (AMD EPYC).", "TASK bands of the doped cell in VASP (128 atoms): 3,239 s on 32 vCPUs (Intel Xeon).", "TASK bands of the undoped cell in VASP (128 atoms): 1,115 s on 32 vCPUs (AMD EPYC).", "TASK bands of the undoped cell with carriers in a uniform background in VASP (128 atoms): 1,603 s on 32 vCPUs (AMD EPYC).", "LAK bands of the doped cell in VASP (128 atoms): 6,273 s on 32 vCPUs (AMD EPYC).", "LAK bands of the undoped cell in VASP (128 atoms): 2,012 s on 32 vCPUs (AMD EPYC).", "LAK bands of the undoped cell with carriers in a uniform background in VASP (128 atoms): 3,110 s on 32 vCPUs (AMD EPYC).", "r²SCAN stress of the doped cell in VASP (128 atoms): 3,277 s on 32 vCPUs (AMD EPYC).", "r²SCAN stress of the undoped cell in VASP (128 atoms): 1,191 s on 32 vCPUs (AMD EPYC)."]}